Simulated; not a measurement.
{"formula": "LuCoC2", "space_group": "Amm2", "property": "a calculation that gave no result", "of": "relaxed structure and ground state", "method": {"name": "MS2", "program": "VASP 6.6.1", "in_general": "The crystal is relaxed with density functional theory in VASP, a plane-wave PAW code, using MS2, a meta-GGA functional, with spin. DFT starts from a learned potential's guess (PET-MAD or PET-OMat) where that lies near the starting structure, and from the starting structure too where the guess goes far. A few collinear magnetic orders are tried wherever a moment survives, and the relaxation keeps the starting symmetry unless such an order lowers it. All this is at 0 K, for perfectly ordered crystals, without zero-point energy, spin–orbit coupling, a Hubbard U or long-range dispersion forces. VASP gives the energies, forces and stresses, and our own optimiser moves the atoms and the cell, with the stress corrected for the finite cutoff. In our tests, runs on one structure settled in states up to 0.17 eV per atom apart, and volumes were up to 8% too small."}, "notes": ["Its times may leave out other runs that it had begun."], "structure": {"relaxed_in": null, "starting_structure": "a calculated one from the Materials Project", "before_relaxation": {"space_group": "Amm2", "cell": {"a": 3.413, "b": 4.445, "c": 5.909}, "sites": [["Lu", "2a", 0, 0, 0], ["Co", "2b", 0.5, 0, 0.3832], ["C", "4e", 0.5, 0.1548, 0.6931]]}}, "notes_on_the_results": {"notes": ["The electrons settled in another state when the bands were calculated."]}, "run_times": {"this_calculation": ["VASP, MS2 single point, 9 runs (light settings): from 67 s (4 atoms, 576 k-points) to 18 min (8 atoms, 288 k-points, spin-polarised) on 4 vCPUs, summing to 67 min.", "VASP, MS2 single point, 5 runs (8 atoms, spin-polarised): from 8.2 min to 33 min (both of those: 504 k-points) on 16 vCPUs, summing to 78 min.", "The learned potential PET-OMat, finite-difference Hessian to precondition DFT's relaxation, 8 runs: from 6 s to 10 s (both of those: 8 atoms) on 4 vCPUs, summing to 69 s.", "VASP, MS2 relaxation, 9 runs: from 4.5 min (4 atoms, 448 k-points, 4 steps) to 97 min (4 atoms, 2,304 k-points, spin-polarised, 6 steps) on 16 vCPUs, summing to 5.6 h.", "VASP, MS2 single point with band energies (8 atoms, 504 k-points, bands at 240 k-points, spin-polarised): 15 min on 16 vCPUs (Intel Xeon).", "Together these used 118 vCPU-hours."]}}